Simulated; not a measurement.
{"formula": "Sr3Al2SbO9", "space_group": "P-3m1", "property": "electric field gradients and quadrupole couplings", "method": {"name": "r²SCAN", "program": "dft", "known_error": "In our tests on 74 crystals, none a known magnet or with a U, 83 quadrupole couplings lay typically 10% from the measured ones, but small ones can be far off, and in four salts with nearly degenerate d orbitals Fe's Mössbauer splittings were mostly 1.6 to 3 times too large."}, "notes": ["The gradients are for atoms at rest. Vzz is the tensor's principal value of largest size. A coupling is the size of eQVzz/h, for the isotope's tabulated quadrupole moment Q (Stone, IAEA, INDC(NDS)-0833, 2021). A site's number counts its element's sites in the structure's order.", "Spin–orbit coupling is left out, which can move the gradients at and beside Sb. In our tests it moved some heavy elements' by next to nothing, and Bi's in Bi₂Se₃ by over half.", "The gradients are those of the magnetic state, whose order, uneven filling of the orbitals or slight distortion can give a site a gradient or an asymmetry that the structure's symmetry forbids. Where it makes a site's atoms differ, the largest is given. An NQR line leaves out the hyperfine field of that order, which would split it.", "The remaining notes are on the crystal's structure and ground state.", "r²SCAN can give a metal moments that are too large, or that the real one lacks, and can choose the wrong order."], "caution": "Some of these results are doubtful; see the notes after them.", "structure": {"cell": {"a": 5.449, "c": 6.714}, "sites": [["Sr", "1a", 0, 0, 0], ["Sr", "2d", "1/3", "2/3", 0.3251], ["Al", "2d", "1/3", "2/3", 0.84], ["Sb", "1b", 0, 0, 0.5], ["O", "3e", 0.5, 0, 0], ["O", "6i", 0.1693, 0.8307, 0.6702]], "relaxed_in": "r²SCAN", "starting_structure": "a calculated one from the Alexandria database"}, "values": {"sites": {"Sr1": {"Vzz_1e21_V_per_m2": 1.62, "asymmetry": 0.0, "isotope": "87Sr", "quadrupole_coupling_size_MHz": 12.0, "highest_NQR_line_MHz": 2.0}, "Sr2": {"Vzz_1e21_V_per_m2": -0.49, "asymmetry": 0.0, "isotope": "87Sr", "quadrupole_coupling_size_MHz": 3.6, "highest_NQR_line_MHz": 0.6}, "Al": {"Vzz_1e21_V_per_m2": 0.06, "asymmetry": 0.0, "isotope": "27Al", "quadrupole_coupling_size_MHz": 0.222, "highest_NQR_line_MHz": 0.067}, "Sb": {"Vzz_1e21_V_per_m2": -0.62, "asymmetry": 0.0, "Vzz_axis": "along c", "isotope": "121Sb", "quadrupole_coupling_size_MHz": 8.17, "highest_NQR_line_MHz": 2.45}, "O1": {"Vzz_1e21_V_per_m2": 2.29, "asymmetry": 0.57, "isotope": "17O", "quadrupole_coupling_size_MHz": 1.42, "highest_NQR_line_MHz": 0.402}, "O2": {"Vzz_1e21_V_per_m2": 8.41, "asymmetry": 0.0, "isotope": "17O", "quadrupole_coupling_size_MHz": 5.21, "highest_NQR_line_MHz": 1.56}}}, "ground_state": {"method": "r²SCAN", "program": "dft", "energy_above_hull_meV_per_atom": 37, "magnetic_order": "antiferromagnetic", "kind_of_order_is_decided_in_this_method": false}, "notes_on_the_results": {"notes": ["By Löwdin's projections, Sb's p orbital along the axis of Vzz holds 0.59 electrons, and the two across it 0.59 each on average. These counts move charge from anions to cations, so they compare only between sites with like neighbours, and to about 0.03 electron. In our tests an imbalance of under 0.2 electron followed the gradient poorly.", "At Sr1, Sr2, Al, O1 and O2, a coarser mesh of k-points may change the gradient by up to a quarter, or by 0.04 × 10²¹ V/m² where it is small.", "The remaining notes are on the crystal's structure and ground state.", "The magnetic order is undecided, since the lowest states are too close to rank with confidence.", "The ground state's Fermi level lies about 0.3 eV below a gap of about 3.6 eV, with 2 holes between them for every 30 atoms. The crystal's carriers and moments are those of holes in its anions' p bands. A functional without exact exchange spreads such holes too far, and so can a hybrid on the same symmetric structure. A real crystal would probably trap them, on single anions or in bonds between two, and not be a magnetic metal."]}, "run_times": {"this_property": ["r²SCAN single point with electric field gradients, 2 runs (30 atoms, spin-polarised): 22 s (144 k-points) and 23 s (400 k-points) on 16 vCPUs (AMD EPYC).", "r²SCAN single point (30 atoms, 243 k-points, spin-polarised): 23 s on 16 vCPUs (AMD EPYC).", "Together these used 18 vCPU-minutes."]}}